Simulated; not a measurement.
{"formula": "K3Ce2YS6", "space_group": "C2/m", "property": "Bader charges", "method": {"name": "r²SCAN+rVV10, with Bader's analysis of the density", "program": "our DFT code", "known_error": "In our tests on over 100 crystals, our DFT code's and VASP's mean charges of an element differed by 0.01 e in the median, and by about 0.3 e at most, in perchlorates, where our DFT code's match a calculation with all the electrons."}, "notes": ["A Bader charge is not an oxidation state: in a salt it's usually smaller, and in an alloy it also counts how the atoms share the space.", "Our own script averages the atoms' charges, and gives any maximum of the density on a bond between two like atoms of a non-metal or metalloid to those atoms.", "The remaining notes are on the crystal's structure and ground state.", "r²SCAN leaves the 4f electron of trivalent Ce at the Fermi level, which can make an insulator a metal. A partly filled 4f shell has several states in r²SCAN, and a calculation can end in one that is up to 0.1 eV per atom above the lowest.", "Beside the open 4f shell of trivalent Ce, Eu or Yb, the gap in r²SCAN+rVV10 usually opens at the 4f levels, and was 4 to 8 times too narrow in our tests on five oxides.", "r²SCAN+rVV10 can choose the wrong magnetic order, or give one to a crystal that really has none."], "caution": "The crystal's structure or ground state is in some doubt; see the notes after the results.", "values": {"mean_charges_e": {"K": 0.81, "Ce": 1.88, "Y": 2.04, "S": -1.37}, "mean_basin_volumes_Å3": {"K": 21.1, "Ce": 20.5, "Y": 14.8, "S": 34.5}}, "structure": {"cell": {"a": 7.197, "b": 12.466, "c": 7.647, "beta": 108.3}, "sites": [["K", "2a", 0, 0, 0], ["K", "4g", 0, 0.3322, 0], ["Ce", "4h", 0, 0.1666, 0.5], ["Y", "2d", 0, 0.5, 0.5], ["S", "4i", 0.2456, 0, 0.7081], ["S", "8j", 0.2313, 0.3381, 0.708]], "relaxed_in": "r²SCAN+rVV10", "starting_structure": "a calculated one from the Alexandria database"}, "ground_state": {"method": "r²SCAN+rVV10", "program": "our DFT code", "energy_above_hull_meV_per_atom": 4, "magnetic_order": "ferromagnetic", "kind_of_order_is_decided_in_this_method": false}, "notes_on_the_results": {"notes": ["The remaining notes are on the crystal's structure and ground state.", "The magnetic order is undecided, since the lowest states are too close to rank with confidence.", "The gap depends on the order: in r²SCAN+rVV10 and on the same k-points, another state, with opposed spins and no net moment, has a gap that is 0.10 eV wider."]}, "run_times": {"this_property": ["Our DFT code, r²SCAN+rVV10 single point with Bader charges (12 atoms, 120 k-points, spin-polarised): 56 s on 16 vCPUs (Intel Xeon)."]}}